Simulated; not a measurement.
{"material": "amorphous Si₃N₄", "defect": "W in place of Si", "method": "These results are calculated by density functional theory, in the hybrid HSE06 unless a key names another functional. The film is modelled by 6 periodic cells, with no surface, which were chosen from 32 for a low energy, a wide gap and few dangling bonds. First learned NEP potentials quenched them from the melt at about 20 K/ps and a chosen density, with springs against gas molecules, and the learned PET-MAD-S 1.6 annealed those. r²SCAN then aged each by keeping whichever of over 100 local disturbances lowered it, and r²SCAN+rVV10 relaxed it to zero stress. Plain r²SCAN then relaxed its atoms once more. Each site is a random Si atom of a cell. The film only relaxes about the defect, and isn't melted or annealed with it, so an impurity that was there during growth may be bonded otherwise. Our plane-wave PAW DFT code relaxed each charge at fixed volume and spin, first in r²SCAN (500 eV) from distorted starts and from the neighbouring charges' structures, and then in HSE06 (450 eV) from the best of those, at Γ. Spin–orbit coupling and zero-point motion are left out. Charged cells have Kumagai and Oba's correction, and vertical levels that of Gake et al., both in our own code, with the film's dielectric constants from perturbation theory in r²SCAN, at Γ in one to three of its cells.", "known_error": "In our tests, mostly on vacancies, H and main-group guests in oxides and nitrides, a site's thermodynamic level in HSE06 moved by 0.05 eV in VASP at the same structures (root mean square), by 0.2 in a cell four times as large, and by 0.2 with 60% more starts, which moved a mean of six sites by 0.1. Most hardly moved, and a few by 1 eV or more. Those starts moved HSE06's vertical levels by 0.4 eV, and formation energies in both HSE06 and r²SCAN by 0.2, apart from two sites in Si₃N₄. Where we compared them, HSE06's gaps of such cells lay from about 1.5 eV under measured ones (SiO₂ and AlN) to about 1 over (Nb₂O₅), so whether a level near an edge is in a real film's gap isn't settled.", "check_against_measurements": "We found no measured level of an identified defect in an amorphous nitride. In HSE06, eleven vertical levels in amorphous oxides were 0.9 eV from measured absorption, photoemission and detrapping energies (root mean square), which misses our bar of 0.6, though an absorption also has the attraction that these leave out. The error in a change was 1.2 eV, against 2.1 for predicting none. HSE06's thermodynamic levels in two silicate glasses failed against redox potentials in melts: under 80% of pairs were in order, and changes were worse than predicting none. A melt compensates each charge and these cells don't, and the errors follow the defect's charge, by about 1 eV for each unit.", "definitions": "A level is the Fermi level at which two relaxed charges are equal in energy, whatever barrier lies between them. A vertical level keeps the atoms of its first charge, and has no attraction between electron and hole. Each method's edges are its own highest filled and lowest empty levels of the same cell with nothing added. They can be tail states, and they and the film's own traps can lie on the miscoordinated atoms that a fast quench leaves. U is the level at which a charge gains an electron less that at which it loses one. It is given only at sites where every carrier is on or beside the defect, and the spin on the W changes in both steps with no bond between anions made or broken, so its mean needn't be the difference of the mean levels. A carrier counts as spread if under about half of it lies in a sphere of 15 atoms' volume. So small a cell can't hold a shallow, hydrogen-like state. A state with no unpaired electron is spin-restricted. Each method has its own state of each charge, which is the lowest that it found, except that one with a spread carrier has to be 0.7 eV lower to count, and one with a carrier trapped elsewhere 0.5 eV. Charges that weren't tried can be lower, as the film itself can trap further carriers. A bond is any contact within 0.45 Å of the covalent radii's sum that no third atom bridges at over 80°. Formation energies have the Fermi level at the method's own valence edge, and exchange atoms with bcc W and Si. They leave out what the glass itself gained, where undoing the defect shows a gain. If the W held all the change, its formal valence would be the charge plus 4. An atom's spin or share is that in its Voronoi cell.", "charges_tried": ["+2", "+1", "0", "−1"], "site": "5 of 6", "place_angstrom": [3.11, 4.68, 0.42], "bonds_of_the_Si_that_was_there_in_r2scan": "N at 1.69, N at 1.73, N at 1.74, N at 1.76 Å", "the_host_cells_atoms_by_number_of_bonds_in_r2scan": {"N": {"3": 62, "4": 2}, "Si": {"4": 46, "5": 2}}, "structure_before_relaxing_made_from_the_r2scan_host": {"lattice_angstrom": [[10.525, -0.231, 0.111], [-0.231, 10.888, -0.115], [0.111, -0.115, 10.634]], "positions_angstrom": {"N1": [6.14, 2.13, 5.63], "N2": [4.15, 8.65, 9.41], "N3": [0.0, 9.87, 6.11], "N4": [9.1, 1.1, 1.69], "N5": [2.66, 4.14, 2.03], "N6": [0.7, 3.73, 5.88], "N7": [0.6, 5.98, 2.21], "N8": [2.1, 9.37, 7.78], "N9": [10.3, 8.04, 4.06], "N10": [5.44, 8.87, 4.57], "N11": [0.12, 5.37, 7.87], "N12": [2.52, 6.54, 8.42], "N13": [10.25, 6.74, 10.46], "N14": [2.95, 8.1, 3.12], "N15": [2.86, 10.4, 5.28], "N16": [4.92, 2.4, 8.09], "N17": [0.61, 7.28, 6.35], "N18": [9.26, -0.08, 9.71], "N19": [9.66, 2.34, 9.97], "N20": [4.09, 3.38, 10.2], "N21": [3.01, 10.22, 1.38], "N22": [3.93, 6.18, 0.25], "N23": [1.98, 7.76, 0.43], "N24": [7.97, 9.68, 3.12], "N25": [8.22, 8.2, 5.68], "N26": [0.35, 0.19, 3.72], "N27": [6.12, 10.61, 1.55], "N28": [1.26, 1.12, 6.49], "N29": [5.15, 4.62, 6.05], "N30": [10.47, 2.83, 3.38], "N31": [7.03, 5.16, 3.85], "N32": [1.1, 1.26, 0.99], "N33": [8.49, 5.02, 9.68], "N34": [3.44, 2.35, 5.84], "N35": [2.41, 1.85, 3.49], "N36": [1.78, 5.57, 4.56], "N37": [8.13, 8.81, 0.47], "N38": [6.83, 9.54, 8.66], "N39": [6.42, 5.4, 0.99], "N40": [5.69, 7.95, 1.97], "N41": [5.95, 7.3, 7.39], "N42": [8.55, 3.98, 1.61], "N43": [3.24, 7.78, 5.89], "N44": [8.38, 3.35, 5.62], "N45": [6.32, 7.19, 10.03], "N46": [8.67, 6.76, 2.26], "N47": [4.72, 10.14, 7.23], "N48": [7.15, 2.58, 10.06], "N49": [4.84, 0.74, 3.73], "N50": [4.03, 1.66, 1.36], "N51": [7.44, 1.88, 3.26], "N52": [3.21, 0.65, 9.47], "N53": [7.64, 5.71, 6.67], "N54": [7.04, 10.66, 5.75], "N55": [5.97, 4.81, 8.76], "N56": [2.23, 3.36, 8.13], "N57": [9.67, 5.49, 4.77], "N58": [7.55, 1.21, 7.78], "N59": [4.93, 3.42, 3.47], "N60": [4.44, 6.27, 3.86], "N61": [1.66, 4.91, 10.36], "N62": [8.75, 7.65, 8.43], "N63": [0.15, 9.09, 1.59], "N64": [9.34, 1.27, 5.51], "Si65": [6.0, 5.54, 7.22], "Si66": [1.6, 10.38, 6.49], "Si67": [8.34, 9.19, 9.41], "Si68": [9.95, 9.41, 3.14], "Si69": [2.07, 8.8, 1.75], "Si70": [3.39, 1.04, 4.69], "Si71": [2.76, 0.76, 0.57], "Si72": [5.68, 3.25, 9.38], "Si73": [6.94, 5.61, 9.91], "Si74": [6.44, 10.62, 7.35], "Si75": [1.4, 4.75, 3.05], "Si76": [4.68, 0.23, 2.08], "Si77": [8.56, 3.54, 10.53], "Si78": [7.62, 5.35, 2.2], "Si79": [7.73, 0.42, 2.46], "Si80": [8.31, 1.43, 9.26], "Si81": [0.03, 0.45, 5.46], "Si82": [3.52, 10.02, 8.53], "Si83": [10.05, 1.04, 0.24], "Si84": [0.92, 6.4, 0.55], "Si85": [4.72, 7.88, 3.34], "Si86": [3.43, 2.38, 8.95], "Si87": [5.4, 6.75, 0.8], "Si88": [5.9, 2.08, 3.99], "Si89": [7.67, 7.37, 7.05], "Si90": [4.92, 2.91, 6.47], "Si91": [7.75, 1.63, 6.09], "Si92": [7.14, 9.31, 4.81], "Si93": [3.21, 7.25, 9.87], "Si94": [9.61, 6.15, 8.97], "Si95": [9.91, 2.84, 5.18], "Si96": [3.59, 2.8, 2.58], "Si97": [9.41, 7.81, 1.01], "Si98": [4.15, 9.3, 5.74], "Si99": [8.1, 4.95, 5.23], "Si100": [0.47, 5.53, 5.91], "Si101": [5.34, 4.91, 4.3], "Si102": [8.87, 2.61, 2.54], "Si103": [2.08, 7.7, 7.17], "Si104": [0.91, 1.52, 2.78], "Si105": [9.96, 6.51, 3.39], "Si106": [2.89, 6.87, 4.43], "Si107": [6.92, 9.07, 1.65], "Si108": [1.61, 4.97, 8.63], "Si109": [10.02, 8.13, 5.72], "Si110": [5.72, 8.21, 8.82], "Si111": [1.89, 2.71, 6.55], "W112": [3.11, 4.68, 0.42]}}, "gap_in_hse06_ev": 4.1, "gap_in_r2scan_ev": 3.12, "levels": [{"charges": "+2/+1", "above_valence_edge_in_hse06_ev": 0.9, "below_conduction_edge_in_hse06_ev": 3.2, "above_valence_edge_in_r2scan_ev": 0.4}, {"charges": "+1/0", "above_valence_edge_in_hse06_ev": 1.86, "below_conduction_edge_in_hse06_ev": 2.25, "above_valence_edge_in_r2scan_ev": 1.33}, {"charges": "0/−1", "above_valence_edge_in_hse06_ev": 3.0, "below_conduction_edge_in_hse06_ev": 1.11, "above_valence_edge_in_r2scan_ev": 2.18}], "vertical_levels": [{"from_charge": "+2", "to_charge": "+1", "above_valence_edge_in_hse06_ev": 1.65, "below_conduction_edge_in_hse06_ev": 2.45}, {"from_charge": "+1", "to_charge": "+2", "above_valence_edge_in_hse06_ev": 0.17, "below_conduction_edge_in_hse06_ev": 3.93}, {"from_charge": "+1", "to_charge": "0", "above_valence_edge_in_hse06_ev": 2.67, "below_conduction_edge_in_hse06_ev": 1.43}, {"from_charge": "0", "to_charge": "+1", "above_valence_edge_in_hse06_ev": 1.05, "below_conduction_edge_in_hse06_ev": 3.06}, {"from_charge": "0", "to_charge": "−1", "above_valence_edge_in_hse06_ev": 4.24, "below_conduction_edge_in_hse06_ev": -0.13, "notes_on_hse06": ["Here it lies within the conduction band."]}, {"from_charge": "−1", "to_charge": "0", "above_valence_edge_in_hse06_ev": 1.8, "below_conduction_edge_in_hse06_ev": 2.3}], "u_by_charge_in_hse06_ev": {"+1": 0.95, "0": 1.14}, "states_in_hse06": [{"charge": "+2", "unpaired_electrons": 0, "lowest_of_the_charges_tried_at_fermi_levels": "below 0.90 eV", "formation_energy_in_r2scan_ev": 2.91, "correction_included_in_hse06_ev": 1.21, "bonds_of_the_added_W": "N at 1.81, N at 1.83, N at 1.84, N at 1.89 Å", "other_minima": [{"uncorrected_energy_over_this_in_hse06_ev": 0.92, "unpaired_electrons": 2, "carriers": "some trapped elsewhere in the film"}], "unpaired_electrons_tried_in_either_method": [0, 2], "starts": {"HSE06": 2, "r²SCAN": 14}, "largest_force_ev_per_angstrom": 0.014, "relaxed_positions_of_atoms_that_moved_over_0.15_angstrom": {"N5": [2.6, 4.06, 2.2], "Si72": [5.8, 3.19, 9.26], "Si75": [1.25, 4.67, 3.17], "Si96": [3.59, 2.69, 2.68]}}, {"charge": "+1", "unpaired_electrons": 1, "carriers": "on or beside the defect", "lowest_of_the_charges_tried_at_fermi_levels": "above 0.90 eV and below 1.86 eV", "formation_energy_in_r2scan_ev": 3.31, "correction_included_in_hse06_ev": 0.4, "bonds_of_the_added_W": "N at 1.85, N at 1.89, N at 1.90, N at 1.93 Å", "atoms_with_most_spin": [{"atom": "W112", "spin": 0.7}], "unpaired_electrons_tried_in_either_method": [1], "starts": {"HSE06": 1, "r²SCAN": 7}, "largest_force_ev_per_angstrom": 0.009, "relaxed_positions_of_atoms_that_moved_over_0.15_angstrom": {"N5": [2.52, 4.0, 2.22], "N20": [4.25, 3.27, 10.14], "Si72": [5.81, 3.18, 9.27], "Si75": [1.25, 4.68, 3.16], "Si96": [3.54, 2.69, 2.71], "W112": [3.2, 4.61, 0.53]}}, {"charge": "0", "unpaired_electrons": 2, "carriers": "on or beside the defect", "lowest_of_the_charges_tried_at_fermi_levels": "above 1.86 eV and below 3.00 eV", "formation_energy_in_r2scan_ev": 4.63, "bonds_of_the_added_W": "N at 1.87, N at 1.91, N at 2.00, N at 2.04 Å", "atoms_with_most_spin": [{"atom": "W112", "spin": 1.43}, {"atom": "N61", "spin": 0.12, "from_the_added_atom_angstrom": 2.0, "bonds": "Si at 1.70, Si at 1.73, W at 2.04 Å"}], "unpaired_electrons_tried_in_either_method": [0, 2], "starts": {"HSE06": 1, "r²SCAN": 10}, "largest_force_ev_per_angstrom": 0.028, "relaxed_positions_of_atoms_that_moved_over_0.15_angstrom": {"N5": [2.48, 4.02, 2.25], "N20": [4.3, 3.22, 10.12], "N22": [4.02, 6.35, 0.15], "Si72": [5.81, 3.16, 9.25], "Si75": [1.24, 4.71, 3.16], "W112": [3.35, 4.62, 0.56]}}, {"charge": "−1", "unpaired_electrons": 1, "carriers": "on or beside the defect", "lowest_of_the_charges_tried_at_fermi_levels": "above 3.00 eV", "formation_energy_in_r2scan_ev": 6.82, "correction_included_in_hse06_ev": 0.01, "bonds_of_the_added_W": "N at 1.74, N at 1.98, N at 2.04, N at 2.17, Si at 2.53 Å", "atoms_with_most_spin": [{"atom": "W112", "spin": 0.64}], "other_minima": [{"uncorrected_energy_over_this_in_hse06_ev": 0.47, "unpaired_electrons": 3, "carriers": "some trapped elsewhere in the film"}], "unpaired_electrons_tried_in_either_method": [1, 3], "starts": {"HSE06": 2, "r²SCAN": 17}, "largest_force_ev_per_angstrom": 0.043, "relaxed_positions_of_atoms_that_moved_over_0.15_angstrom": {"N5": [2.52, 4.02, 2.19], "N16": [4.86, 2.51, 8.19], "N19": [9.84, 2.29, 9.95], "N20": [5.02, 3.43, 10.7], "N22": [3.99, 6.17, 0.08], "N48": [7.41, 2.53, 9.94], "N50": [3.91, 1.66, 1.44], "N55": [6.15, 4.78, 8.71], "Si72": [5.96, 3.19, 9.32], "Si77": [8.73, 3.52, 10.5], "Si80": [8.48, 1.4, 9.18], "Si86": [3.34, 2.53, 9.09], "Si96": [3.51, 2.75, 2.72], "W112": [3.37, 4.31, 0.36]}}]}